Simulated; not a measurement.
{"formula": "Y3Ga5O12", "space_group": "Ia-3d", "property": "sound speeds, the Debye temperature, and rough estimates of the thermal conductivity", "method": {"name": "Christoffel's equation for sound, starting from the crystal as relaxed in vdW-DF2", "program": "VASP 6.6.1", "run_in": "vdW-DF2", "by_quantity": ["Debye temperature, longitudinal speed of sound, transverse speed of sound: vdW-DF2, from the elastic constants"], "in_general": "The elastic constants, from strained cells in the ground state's own method, give the speeds and the Debye temperature. Cahill's model gives the conductivity of a glass, and Slack's formula a rough one for the crystal, with no scattering calculated and the anharmonicity guessed from Poisson's ratio. In our test on 51 measured crystals, with r²SCAN's elastic constants, Slack's was typically off by a factor of 2.6, either way. The ground state's own program gives the stresses. Our own scripts fit the elastic constants to them, and apply the published formulas."}, "values": {"longitudinal_sound_speed_of_a_polycrystal_in_km/s": 6.74, "shear_sound_speed_of_a_polycrystal_in_km/s": 3.77, "Debye_mean_of_the_sound_speeds_in_km/s": 4.2, "highest_sound_speed_in_any_direction_in_km/s": 6.83, "lowest_sound_speed_in_any_direction_in_km/s": 3.61, "acoustic_impedance_of_a_polycrystal_in_MRayl": 36.0, "Debye_temperature_from_the_elastic_constants_in_K": 538, "least_lattice_thermal_conductivity_at_300_K_by_Cahill's_model_in_W/(m_K)": 1.21, "lattice_thermal_conductivity_at_300_K_by_Slack's_formula_in_W/(m_K)": 3.2}, "structure": {"cell": {"a": 12.614}, "sites": [["Y", "24c", 0.125, 0, 0.25], ["Ga", "16a", 0, 0, 0], ["Ga", "24d", 0.375, 0, 0.25], ["O", "96h", 0.0266, 0.0558, 0.6508]], "relaxed_in": "vdW-DF2", "starting_structure": "a measured one from the Crystallography Open Database"}, "notes_on_the_results": {"notes": ["Sound, from the elastic constants by VASP's vdW-DF2: in a polycrystal 6.74 km/s lengthwise and 3.77 in shear, from a bulk modulus of 141 GPa, a shear modulus of 76.1 GPa and a density of 5.34 g/cm³. Its acoustic impedance is 36.0 MRayl.", "The three waves' speeds in km/s are 6.62, 3.89 and 3.89 along a. Over all directions they range from 3.61 to 6.83.", "Debye temperature: 538 K, from a mean speed of 4.20 km/s, which is over the single crystal's directions and weights the slowest waves most.", "Cahill's model gives 1.21 W/(m K) at 300 K for the conductivity that its lattice would have as a glass, which is roughly the least that it could have.", "Slack's formula gives 3.2 W/(m K) at 300 K, for 80 atoms in the primitive cell and a Grüneisen parameter of 1.61, which is only guessed from Poisson's ratio, 0.27. No scattering of phonons was calculated."]}, "run_times": {"this_calculation": ["The learned potential PET-OMat, finite-difference Hessian to precondition DFT's relaxation, 2 runs (80 atoms): 19 s each on 4 vCPUs (Intel Xeon).", "VASP, vdW-DF2 relaxation in a fixed cell for the elastic constants, 2 runs (80 atoms, 3×3×3 k-mesh): 70 min (4 steps) and 85 min (7 steps) on 32 vCPUs.", "Together these used 83 vCPU-hours."]}}